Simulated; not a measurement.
{"formula": "YNbSi", "space_group": "P4/nmm", "property": "magnetic ground state among collinear orders", "method": {"name": "r²SCAN", "program": "dft", "known_error": "On metals with no moment on V to Ni or in an f shell in our tests, it told rightly whether a magnet has a net moment or is an antiferromagnet in 4 of 7, gave moments to 7 of 18 that have no magnetic order, and made weak magnets' moments several times too large. Its competing phases and elements may have used any of our builds. Put on one zero, their energies agreed within 0.13 meV per atom in nine of ten, but about one magnetic run in fifty ended in another state."}, "notes": ["The moments are spins alone, and a site's is that within a sphere whose radius is about 0.4 of its atom's shortest bond.", "The polarisation is averaged over about 0.1 eV.", "r²SCAN can give a metal moments that are too large, or that the real one lacks, and can choose the wrong order."], "caution": "Some of these results are doubtful; see the notes after them.", "structure": {"origin_choice": 2, "cell": {"a": 3.997, "c": 7.833}, "sites": [["Y", "2c", 0.25, 0.25, 0.3532], ["Nb", "2a", 0.75, 0.25, 0], ["Si", "2c", 0.25, 0.25, 0.7641]], "relaxed_in": "r²SCAN", "starting_structure": "a calculated one from the Open Quantum Materials Database"}, "values": {"magnetic_order": "ferromagnetic", "kind_of_order_is_decided_in_this_method": true, "net_moment_μB_per_formula_unit": 0.67, "magnetisation_T": 0.13, "site_moments_μB": {"Y": 0.22, "Nb": 0.05}, "spin_polarisation_at_fermi_level_percent": 31, "list_of_orders": [{"order": "parallel spins", "energy_meV_per_magnetic_atom": 0}, {"order": "spins opposed in all of the Y–Y pairs at 6.21 Å", "energy_meV_per_magnetic_atom": 4.4}, {"order": "no moments", "energy_meV_per_magnetic_atom": 93}]}, "ground_state": {"method": "r²SCAN", "program": "dft", "energy_above_hull_meV_per_atom": 0}, "notes_on_the_results": {"notes": ["By their coarse meshes of k-points, the list's energies can be several meV off.", "This is the lowest state found from eight collinear starts. The list's distances and energies, per Y, are from rougher runs with fewer k-points, on the structure relaxed from parallel spins. With the full k-points, and relaxed only where that promised a gain, the best other state lies 8.2 meV per Y higher."]}}